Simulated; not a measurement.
{"formula": "TiSn2O4", "space_group": "P4_2/mbc", "property": "point defect", "of": {"defect": "Sn on Ti's site"}, "method": {"name": "HSE06 supercell at one k-point, with the atoms held where r²SCAN left them after a search in PBEsol, and corrected for its size", "program": "VASP 6.6.1, with our DFT code for the band gap and the permittivities, and pydefect 0.10.1 for the correction", "known_error": "This sort of defect wasn't checked systematically, but donors' levels deeper than 0.1 eV were 0.3 eV from measured ones on average, and anion vacancies' 0.5 eV."}, "notes": ["Charges from +2 to −2 were calculated, in a supercell of 56 atoms whose images lie 10.4 Å apart. There, at one mean-value k-point, away from Γ, VASP relaxed 13 defect structures with PBEsol, and then, with r²SCAN, the best at each charge that the defect held. A relaxation stops, often at its first step in the second functional, once it is predicted to gain under 4 meV more in the first or 8 meV in the second, and that gain is counted. One that runs out of steps may have up to 50 meV left. The size correction (after Kumagai and Oba) uses a static permittivity of 22 to over 200 by axis.", "An electron that might trap itself beside it wasn't sought. Only the nearest neighbours are listed, so longer bonds may be left out.", "The remaining notes are on the crystal's structure and ground state.", "The gap in r²SCAN is typically 20 to 30% too narrow, by our tests."], "caution": "Some of these results are doubtful; see the notes after them.", "values": {"host_band_gap_eV": 1.96, "stable_charges": null, "transition_levels": [{"charges": "+1/0", "above_valence_band_eV": null, "below_conduction_band_eV": null}]}, "structure": {"cell": {"a": 8.535, "c": 5.922}, "sites": [["Ti", "4d", 0, 0.5, 0.25], ["Sn", "8h", 0.148, 0.1633, 0], ["O", "8g", 0.3366, 0.8366, 0.25], ["O", "8h", 0.0979, 0.6191, 0]], "relaxed_in": "r²SCAN", "starting_structure": "a calculated one from the Materials Project"}, "ground_state": {"method": "r²SCAN", "program": "our DFT code", "energy_above_hull_meV_per_atom": 23, "magnetic_order": "none"}, "notes_on_the_results": {"notes": ["VASP then ran HSE06 on two of the defect's structures and on the perfect cell, with the atoms held. Those are the states that were stable in r²SCAN or might become so, and the hybrid hasn't tested any other charge. The valence-band top is the perfect cell's highest level, moved by r²SCAN's step from its k-point to the true top, and the gap of 2.0 eV is HSE06's by our DFT code. These values leave out spin–orbit coupling, which hardly changes the ground state's gap.", "The study in r²SCAN has these doubts. At a charge of +1 no opposite charge draws the hole, and the perfect crystal may trap one about as deeply, as it did in about half of our other such cases. So that charge's energy and levels aren't settled. Whether a charge more positive than 0 is stable isn't known, since that turns on an energy that this method can't give. The hybrid ran only on its structures, so a level beside a charge of +1 isn't settled here either.", "A carrier is widely spread in the hybrid. In so small a cell its exchange with itself and the size correction then make its level too deep, so that isn't settled.", "As the Fermi level rises through the gap, the defect's charge seems to go from +1 to 0. (+1/0) isn't settled, and came out 0.13 eV above the valence-band top and 1.83 eV below the conduction-band bottom. No negative state was found to be stable in the gap.", "Counting from the valence-band top, the study from r²SCAN's energies, in the same gap, has (+1/0) at 0.22 eV. That study's energy at a charge of +1 isn't plain r²SCAN's, whose self-interaction tends to spread a carrier. The trapped hole's energy is taken from its orbital, as calculated in the same structure without that carrier. Not all of that study's levels are settled.", "At a charge of 0, it has 6 O at 2.05 to 2.08 Å, where Ti had 6 O at 1.98 Å. At a charge of +1, with one unpaired electron and 44% of the atoms' spin on two Sn, it has 6 O at 2.06 to 2.09 Å, where Ti had 6 O at 1.98 Å.", "At a charge of +1 a carrier has a wide orbital, which in so small a cell gains up to 0.15 eV too much by exchange with itself, so it may be bound that much less."]}, "run_times": {"this_property": ["Our DFT code, r²SCAN single point (28 atoms, 24 k-points): 16 s on 4 vCPUs (Intel Xeon 6975P-C).", "Our DFT code, HSE06 single point with band energies (28 atoms, 54 k-points, bands at 1 k-point): 4.2 min on 16 vCPUs (AMD EPYC).", "Our DFT code, r²SCAN single point with band energies (28 atoms, 54 k-points, bands at 4 k-points): 20 s on 4 vCPUs (AMD EPYC).", "Our DFT code, r²SCAN DFPT Γ-point phonons, permittivity and Born charges with their ground state (28 atoms, 54 k-points, further k-points of its own for the field's response): 3.7 min on 16 vCPUs (AMD EPYC).", "Our DFT code, r²SCAN DFPT Γ-point phonons with their ground state (28 atoms, 192 k-points): 12 min on 16 vCPUs (Intel Xeon).", "pydefect, finite-size charge corrections, 15 runs: 2 to 4 s each on 4 vCPUs (AMD EPYC), summing to 43 s.", "Its runs, timed or not, include those on the perfect crystal, and the semilocal search for the defect's structures."]}}